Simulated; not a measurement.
{"formula": "GaAl3N4", "space_group": "P-43m", "property": "point defect", "of": {"defect": "Si on Al's site"}, "method": {"name": "r²SCAN supercell at one k-point, searched from several starting structures in PBEsol, corrected for its size, and set against HSE06's band edges", "program": "VASP 6.6.1, with our DFT code for the band edges and the permittivity, and pydefect 0.10.1 for the correction", "known_error": "Twenty donors' levels were 0.15 eV from measured ones on average, but the seven deeper than 0.1 eV were 0.4 off and the worst 1.4; formation energies were 0.5 eV off for Schottky and Frenkel pairs, nearly all in halides, and a like calculation of neutral oxygen vacancies was 0.8 eV off."}, "notes": ["Charges from +1 to −1 were calculated, in a supercell of 72 atoms whose images lie 9.8 Å apart. There, at one mean-value k-point, away from Γ, VASP relaxed seven defect structures with PBEsol, and then, with r²SCAN, the best at each charge that the defect held. A relaxation stops, often at its first step in the second functional, once it is predicted to gain under 4 meV more in the first or 8 meV in the second, and that gain is counted. One that runs out of steps may have up to 50 meV left. The size correction (after Kumagai and Oba) uses a static permittivity of 8.4.", "Aligned by the mean electrostatic potential, HSE06's valence-band top lies 0.65 eV below r²SCAN's, and its conduction-band bottom 0.01 eV below r²SCAN's, whose gap is 4.00 eV with the supercell's settings. Unless it is said below, a deep level stays put while those edges move, so its depth changes by that edge's shift.", "The remaining notes are on the crystal's structure and ground state.", "The gap in r²SCAN is typically 20 to 30% too narrow, by our tests."], "caution": "Some of these results are doubtful; see the notes after them.", "values": {"host_band_gap_eV": 4.63, "stable_charges": [1, 0], "transition_levels": [{"charges": "+1/0", "above_valence_band_eV": 4.53, "below_conduction_band_eV": 0.1, "kind": "shallow donor"}], "formation_energy_with_fermi_level_at_valence_band_top_eV": {"+1": -2.81, "0": 1.73}, "formation_energy_with_fermi_level_in_mid_gap_eV": -0.49, "growth_for_these_energies": {"favours_the_defect": "most", "chemical_potentials_from_elements_at_0_K_eV": {"Si": -1.25, "Al": -1.96}, "in_equilibrium_with": ["the phases into which the crystal would decompose, in its place", "elemental Ga", "solid Si₃N₄ from the Materials Project"]}}, "structure": {"cell": {"a": 4.401}, "sites": [["Ga", "1a", 0, 0, 0], ["Al", "3c", 0, 0.5, 0.5], ["N", "4e", 0.2555, 0.2555, 0.2555]], "relaxed_in": "r²SCAN", "starting_structure": "a calculated one from the Open Quantum Materials Database"}, "ground_state": {"method": "r²SCAN", "program": "our DFT code", "energy_above_hull_meV_per_atom": 20, "magnetic_order": "none"}, "notes_on_the_results": {"notes": ["The level (+1/0) is shallow: no deeper state of its electron was found by a search that began in PBEsol, and a hydrogen-like model with a calculated band mass of 0.54 free-electron masses binds it by roughly 0.1 eV.", "At a charge of +1, it has 4 N at 1.78 Å, where Al had 4 N at 1.89 Å.", "These energies put the crystal 20 meV per atom above its competing phases of other formulas, which is within the functional's error, so it is taken as level with them, which narrows the chemical potentials' range or fixes them.", "With the Fermi level at the valence-band top, the formation energy is 7.34 eV at a charge of −1. By these runs that charge is never stable, and in a larger cell the defect may not keep it.", "N₂ is taken as no richer than at 1000 K and 1 bar, and all else is at 0 K. With the Fermi level less than 2.81 eV above the valence-band top its energy is below zero, so it would form until it had pushed the Fermi level back.", "Only the nearest neighbours are listed, so longer bonds may be left out. HSE06 often makes so wide a gap too narrow, by a few tenths of an eV or, in the widest, by over 2 eV, so levels may lie further from one edge or both than is given, and one just inside the true gap may be missed. The edges' error also passes into the formation energies of charged states, and of those with a shallow or localised carrier.", "The remaining notes are on the crystal's structure and ground state.", "Another structure of this formula, one from Alexandria in space group Pmn2_1, lies 18 meV per atom below the crystal."]}, "run_times": {"this_property": ["Our DFT code, r²SCAN single point (8 atoms, 5×5×5 k-mesh): 5 s on 4 vCPUs (AMD EPYC).", "Our DFT code, HSE06 single point with band energies (8 atoms, 54 k-points, bands at 1 k-point): 8 s on 16 vCPUs (AMD EPYC).", "Our DFT code, r²SCAN single point with band energies (8 atoms, 256 k-points, bands at 4 k-points): 6 s on 4 vCPUs (AMD EPYC).", "Our DFT code, r²SCAN DFPT Γ-point phonons, permittivity and Born charges with their ground state (8 atoms, 5×5×5 k-mesh, further k-points of its own for the field's response): 20 s on 4 vCPUs (AMD EPYC).", "pydefect, finite-size charge corrections, 9 runs: 3 to 4 s each on 4 vCPUs (Intel Xeon), summing to 30 s.", "Its runs, timed or not, include those on the perfect crystal, and any on an element, but not those behind its hull of competing phases."]}}